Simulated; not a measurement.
{"formula": "BaLaS2F", "space_group": "P4/nmm", "property": "effective masses", "method": {"name": "r²SCAN+rVV10 without spin–orbit coupling or phonons, as the bare bands' conductivity masses, averaged over each edge's carriers at 300 K", "program": "The DFT code and BoltzTraP2 26.3.1", "known_error": "In our tests against HSE06 with spin–orbit coupling, r²SCAN's mean masses were 8% off for the electrons of 12 semiconductors and 13% off for the holes of nine, which were mostly too light."}, "notes": ["A carrier's mass is the harmonic mean over directions.", "The distance to the next band is the least at one k-point, among the states within 0.1 eV of the edge.", "Spin–orbit coupling splits a degenerate valence top, and can make the holes' density-of-states mass lighter.", "Values are capped at 50 mₑ. A heavier mass is only rough, and the interpolation's noise can make it far too light."], "caution": "The crystal's structure or ground state is in some doubt; see the notes after the results.", "values": {"electron_mass_mₑ": 0.51, "electron_masses_by_direction_mₑ": {"in the ab plane": 0.34, "along c": "over 50"}, "electron_density_of_states_mass_mₑ": 0.98, "effective_density_of_conduction_states_at_300_K_per_cm3": 2.4e+19, "conduction_bottom_at": "Γ", "distance_to_the_next_conduction_band_eV": 0.64, "hole_mass_mₑ": 2.1, "hole_masses_by_direction_mₑ": {"in the ab plane": 1.4, "along c": "over 50"}, "hole_density_of_states_mass_mₑ": 5.6, "effective_density_of_valence_states_at_300_K_per_cm3": 3.4e+20, "valence_top_at": "Γ", "distance_to_the_next_valence_band_eV": 0.0}, "structure": {"origin_choice": 2, "cell": {"a": 4.214, "c": 14.497}, "sites": [["Ba", "2c", 0.25, 0.25, 0.1072], ["La", "2c", 0.25, 0.25, 0.6208], ["S", "2c", 0.25, 0.25, 0.4071], ["S", "2c", 0.25, 0.25, 0.7996], ["F", "2a", 0.75, 0.25, 0]], "relaxed_in": "r²SCAN+rVV10", "starting_structure": "a calculated one from the Alexandria database"}, "ground_state": {"method": "r²SCAN+rVV10", "program": "dft", "energy_above_hull_meV_per_atom": 115, "magnetic_order": "none"}, "notes_on_the_results": {"notes": ["Electrons, whose edge lies at Γ: 0.34 mₑ in the ab plane and 13000 along c, with a harmonic mean of 0.51. Their density-of-states mass, with all bands and valleys, is 0.98 mₑ. At the edge's own wavevector, the next band lies 0.66 eV higher. Among the states within 0.1 eV of the edge, that vertical distance falls to about 0.64 eV.", "Holes, whose edge lies at Γ: 1.44 mₑ in the ab plane and 140 along c, with a harmonic mean of 2.15. Their density-of-states mass, with all bands and valleys, is 5.64 mₑ. Two bands meet at the edge, to within 5 meV.", "The remaining notes are on the crystal's structure and ground state.", "At its size, the gap in r²SCAN+rVV10 is typically 20 to 40% too narrow, by our tests, and can be under half the real one."]}, "run_times": {"this_property": ["r²SCAN+rVV10 single point with band energies, 2 runs (10 atoms, 128 k-points): 13 s (bands at 2 k-points) and 19 s (bands at 30 k-points) on 4 vCPUs (AMD EPYC).", "r²SCAN+rVV10 single point with band energies, 5 runs (10 atoms, 128 k-points): from 9 s (bands at 113 k-points) to 14 s (bands at 320 k-points) on 16 vCPUs (AMD EPYC), summing to 57 s.", "BoltzTraP2, band interpolation and Boltzmann transport (10 atoms, 6 bands, 430 irreducible k-points): 8 s on 4 vCPUs (AMD EPYC).", "Together these used 18 vCPU-minutes."]}}